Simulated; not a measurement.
{"formula": "Mg2V2O7", "space_group": "P2_1/c", "property": "point defect", "of": {"defect": "N on O's site", "site": ["O", "4e", 0.1718, 0.1309, 0.9598]}, "method": {"name": "HSE06 supercell at one k-point, with the atoms held where r²SCAN left them after a search in PBEsol, and corrected for its size", "program": "VASP 6.6.1, with our DFT code for the band gap and the permittivities, and pydefect 0.10.1 for the correction", "known_error": "Only two deep acceptors' levels were checked, which were 0.06 and 0.13 eV deeper than measured; it binds localised holes less deeply than our study in r²SCAN, by up to 2 eV in the widest gaps."}, "notes": ["VASP then ran HSE06 on six of the defect's structures and on the perfect cell, with the atoms held. Those are the states that were stable in r²SCAN or might become so, and the hybrid hasn't tested any other charge. The valence-band top is the perfect cell's highest level, moved by r²SCAN's step from its k-point to the true top, and the gap of 4.8 eV is HSE06's by our DFT code.", "Only the nearest neighbours are listed, so longer bonds may be left out.", "The remaining notes are on the crystal's structure and ground state.", "In our tests on thirteen oxides of pentavalent V, the gap in r²SCAN was from 13% narrower than the measured one to 30% wider, and more often wider."], "caution": "Some of these results are doubtful; see the notes after them.", "values": {"host_band_gap_eV": 4.78, "stable_charges": [3, 2, 1, 0, -1], "transition_levels": [{"charges": "+3/+2", "above_valence_band_eV": 0.46, "below_conduction_band_eV": 4.32}, {"charges": "+2/+1", "above_valence_band_eV": 1.82, "below_conduction_band_eV": 2.97}, {"charges": "+1/0", "above_valence_band_eV": 1.93, "below_conduction_band_eV": 2.85}, {"charges": "0/-1", "above_valence_band_eV": 2.42, "below_conduction_band_eV": 2.36}]}, "structure": {"cell": {"a": 6.602, "b": 8.388, "c": 9.457, "beta": 100.71}, "sites": [["Mg", "4e", 0.1469, 0.1215, 0.4637], ["Mg", "4e", 0.3077, 0.1105, 0.1811], ["V", "4e", 0.1931, 0.02, 0.8143], ["V", "4e", 0.3595, 0.7419, 0.0308], ["O", "4e", 0.0288, 0.0781, 0.2472], ["O", "4e", 0.149, 0.6216, 0.9956], ["O", "4e", 0.1718, 0.1309, 0.9598], ["O", "4e", 0.2519, 0.1406, 0.6845], ["O", "4e", 0.3226, 0.6278, 0.652], ["O", "4e", 0.3917, 0.6297, 0.3767], ["O", "4e", 0.4295, 0.1307, 0.399]], "relaxed_in": "r²SCAN", "starting_structure": "a measured one from the Crystallography Open Database"}, "ground_state": {"method": "r²SCAN", "program": "our DFT code", "energy_above_hull_meV_per_atom": 0, "magnetic_order": "none"}, "notes_on_the_results": {"notes": ["Charges from +3 to −1 were calculated, in a supercell of 88 atoms whose images lie 10.5 Å apart. There, at one mean-value k-point, away from Γ, VASP relaxed 18 defect structures with PBEsol, and then, with r²SCAN, the best at each charge that the defect held. A relaxation stops, often at its first step in the second functional, once it is predicted to gain under 4 meV more in the first or 8 meV in the second, and that gain is counted. One that runs out of steps may have up to 50 meV left. The size correction (after Kumagai and Oba) uses a static permittivity of 7.2 to 9.2 by axis. Of three sites it is on the one that is lowest at a charge of −1, by 0.02 and 0.30 eV in PBEsol. Its other charges were started only there, and on another site its levels may differ. Of the seven sites that O has, only three were calculated.", "As the Fermi level rises through the gap, the defect's charge goes from +3 to +2, then +1, then 0, then −1. (+3/+2) lies 0.46 eV above the valence-band top and 4.32 eV below the conduction-band bottom. (+2/+1) lies 1.82 eV above the valence-band top and 2.97 eV below the conduction-band bottom. (+1/0) lies 1.93 eV above the valence-band top and 2.85 eV below the conduction-band bottom. (0/−1) lies 2.42 eV above the valence-band top and 2.36 eV below the conduction-band bottom.", "Counting from the valence-band top, the study from r²SCAN's energies, in the same gap, has (+3/+2) at 0.29 eV; (+2/0) unsettled at 1.62 eV; (0/−1) at 2.54 eV. That study's energy at a charge of 0 isn't plain r²SCAN's, whose self-interaction tends to spread a carrier. The trapped hole's energy is taken from its orbital, as calculated in the same structure without that carrier.", "At a charge of −1, it has 1 V at 1.66 Å, where O had 1 V at 1.69 Å. At a charge of 0, with one unpaired electron and 64% of the atoms' spin on one N, it has 1 V at 1.73 Å, where O had 1 V at 1.69 Å. At a charge of +1, it has 1 O at 1.48 Å and 1 V at 1.85 Å, where O had 1 V at 1.69 Å, and lies 0.8 Å off the site. At a charge of +2, with one unpaired electron and 80% of the atoms' spin on one N and one O, it has 1 O at 1.33 Å and 1 V at 1.86 Å, where O had 1 V at 1.69 Å, and lies 1.2 Å off the site, and one V atom has moved 0.9 Å away from the defect's site. At a charge of +3, it has 2 O at 1.37 to 1.47 Å, where O had 1 V at 1.69 Å (of which 1 V is now 2.01 Å away), and lies 1.4 Å off the site, and one V atom has moved 0.8 Å away from the defect's site.", "At a charge of −1, HSE06 leaves a force of 1.2 eV/Å, net of any in the perfect cell, on an atom, so that state might gain up to some tenths of an eV by relaxing. With self-interaction taken out, the study in r²SCAN traps a hole 2.54 eV from the valence-band top, at a charge of 0. Methods can differ by half an eV or more on such a carrier, even on one structure.", "The charge +1 is stable by only 0.05 eV, which is within this method's error, so it may not be stable at all. In the study in r²SCAN, the last hole at a charge of +3 is bound hardly more deeply, if at all, than one that traps itself in the perfect crystal, which gains 0.53 eV with its self-interaction avoided. So it may belong or pass to the host, and that charge may not be stable. In such a compound of V, HSE06's gap may be too wide as well as too narrow, and the levels' depths err with it."]}, "run_times": {"this_property": ["Our DFT code, r²SCAN single point (44 atoms, 24 k-points): 8 s on 16 vCPUs (AMD EPYC).", "Our DFT code, HSE06 single point with band energies (44 atoms, 12 k-points, bands at 3 k-points): 3.8 min on 16 vCPUs (AMD EPYC).", "Our DFT code, r²SCAN single point with band energies (44 atoms, 36 k-points, bands at 4 k-points): 12 s on 16 vCPUs (AMD EPYC).", "Our DFT code, r²SCAN DFPT Γ-point phonons, permittivity and Born charges with their ground state (44 atoms, 24 k-points, further k-points of its own for the field's response): 3.5 min on 16 vCPUs (AMD EPYC).", "pydefect, finite-size charge corrections, 28 runs: 2 to 3 s each on 4 vCPUs, summing to 66 s.", "Its runs, timed or not, include those on the perfect crystal, and the semilocal search for the defect's structures."]}}